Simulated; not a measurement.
{"formula": "AgV(SO4)2", "space_group": "C2/m", "property": "band gap and magnetic moments under pressure", "method": {"name": "r²SCAN+U (U = 1 eV on V), from cells of slightly less and more volume with the shape and atoms relaxed, at 0 K", "program": "dft", "known_error": "In our tests of r²SCAN on nine mostly stiff crystals without moments, the gap's dE/d ln V was on average 1.0 eV from the measured one and its dE/dP 7 meV per GPa, though a soft crystal's error per GPa can be many times that, and those tests say nothing of a magnet's slopes."}, "notes": ["The remaining notes are on the crystal's structure and ground state.", "In our tests on oxides, the gap in r²SCAN with a U missed measured ones by 0.5 eV on average, and was about as often too wide as too narrow.", "r²SCAN+U can choose the wrong magnetic order, or give one to a crystal that really has none."], "caution": "Some of these results are doubtful; see the notes after them.", "structure": {"cell": {"a": 8.147, "b": 5.187, "c": 7.293, "beta": 88.98}, "sites": [["Ag", "2a", 0, 0, 0], ["V", "2c", 0, 0, 0.5], ["S", "4i", 0.3545, 0, 0.7153], ["O", "4i", 0.239, 0, 0.5628], ["O", "4i", 0.2786, 0, 0.8957], ["O", "8j", 0.0362, 0.2677, 0.3047]], "relaxed_in": "r²SCAN+U (U = 1 eV on V)", "starting_structure": "a calculated one from the Materials Project"}, "values": {"gap_slope_with_pressure_meV_per_GPa": -4.0, "gap_slope_with_log_volume_eV": 0.13, "least_direct_gap_slope_with_log_volume_eV": 0.13, "log_moment_slope_with_log_volume": 0.04, "hydrostatic_bulk_modulus_GPa": 31.3}, "ground_state": {"method": "r²SCAN+U", "program": "dft", "energy_above_hull_meV_per_atom": 0, "band_gap_eV": 1.14, "magnetic_order": "ferromagnetic", "kind_of_order_is_decided_in_this_method": false}, "notes_on_the_results": {"notes": ["With 2% less and more volume (steps of 0.02 in ln V), and the shape and atoms relaxed, in the same magnetic order, the pressure changes by +0.71 and −0.55 GPa, which is a bulk modulus of 31.3 GPa. Each 1% of volume changes a by 0.34%, b by 0.04% and c by 0.64%, and the angles too.", "The r²SCAN+U gap changes by −4 meV when squeezed and by +1 meV when stretched, so dE/d ln V is 0.13 eV and dE/dP is −4.0 meV per GPa. The two sides differ, so that slope is rough.", "The least direct gap changes by −4 meV when squeezed and by +1 meV when stretched, so its dE/d ln V is 0.13 eV and its dE/dP is −4.2 meV per GPa. The two sides differ, so that slope is rough.", "The integral of the spin density's size, which is 0.18 μB per atom, changes by −0.08% when squeezed and by +0.07% when stretched, so d ln m/d ln V is 0.04. The net moment doesn't change.", "Its elastic constants give a hydrostatic bulk modulus of 19.7 GPa instead, so the modulus and any slopes are rough.", "A slope of under 1 eV in the volume is within the method's error, so even its sign is unsure.", "The remaining notes are on the crystal's structure and ground state.", "The magnetic order is undecided, since the lowest states are too close to rank with confidence.", "The gap depends on the order: in r²SCAN+U and on the same k-points, another state, with opposed spins and no net moment, has a gap that is 0.38 eV wider."]}, "run_times": {"this_property": ["r²SCAN+U relaxation in a fixed cell, 9 runs (12 atoms, 288 k-points, spin-polarised): from 14 s (4 steps) to 44 s (6 steps) on 16 vCPUs, summing to 4.3 min.", "r²SCAN+U single point with band energies, 3 runs (12 atoms, 288 k-points, bands at 55 k-points, spin-polarised): 9 to 23 s each on 16 vCPUs, summing to 47 s.", "Together these used 81 vCPU-minutes."]}}